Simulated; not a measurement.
{"formula": "Sc2MnRu3", "space_group": "P6_3/mmc", "property": "electric field gradients and quadrupole couplings", "method": {"name": "r²SCAN", "program": "dft", "known_error": "In our tests on 74 crystals, none a known magnet or with a U, 83 quadrupole couplings lay typically 10% from the measured ones, but small ones can be far off, and in four salts with nearly degenerate d orbitals Fe's Mössbauer splittings were mostly 1.6 to 3 times too large."}, "notes": ["The gradients are for atoms at rest. Vzz is the tensor's principal value of largest size. A coupling is the size of eQVzz/h, for the isotope's tabulated quadrupole moment Q (Stone, IAEA, INDC(NDS)-0833, 2021).", "The remaining notes are on the crystal's structure and ground state.", "r²SCAN can give a metal moments that are too large, or that the real one lacks, and can choose the wrong order."], "caution": "Some of these results are doubtful; see the notes after them.", "values": {"sites": {"Sc": {"Vzz_1e21_V_per_m2": -0.07, "asymmetry": 0.4, "Vzz_axis": "towards a neighbouring Sc", "isotope": "45Sc", "quadrupole_coupling_size_MHz": 0.365, "highest_NQR_line_MHz": 0.077}, "Mn": {"Vzz_1e21_V_per_m2": -3.9, "asymmetry": 0.04, "isotope": "55Mn", "quadrupole_coupling_size_MHz": 31.1, "highest_NQR_line_MHz": 9.33}, "Ru": {"Vzz_1e21_V_per_m2": 3.9, "asymmetry": 0.33, "isotope": "101Ru", "quadrupole_coupling_size_MHz": 43.3, "highest_NQR_line_MHz": 12.7}}}, "structure": {"cell": {"a": 5.209, "c": 8.196}, "sites": [["Sc", "4f", "1/3", "2/3", 0.068], ["Mn", "2a", 0, 0, 0], ["Ru", "6h", 0.8281, 0.6562, 0.25]], "relaxed_in": "r²SCAN", "starting_structure": "a calculated one from the Alexandria database"}, "ground_state": {"method": "r²SCAN", "program": "dft", "energy_above_hull_meV_per_atom": 19, "magnetic_order": "antiferromagnetic"}, "notes_on_the_results": {"notes": ["At Sc, a coarser mesh of k-points changes the gradient by 9%.", "At Mn and Ru, a coarser mesh of k-points may change the gradient by up to a quarter, or by 0.04 × 10²¹ V/m² where it is small.", "The gradients are those of the magnetic state, whose order, uneven filling of the orbitals or slight distortion can give a site a gradient or an asymmetry that the structure's symmetry forbids. Where it makes a site's atoms differ, the largest is given. Vzz runs from +3.00 to +3.90 at Ru. An NQR line leaves out the hyperfine field of that order, which would split it.", "The remaining notes are on the crystal's structure and ground state.", "A non-collinear magnetic order, of which none was calculated, is likely to be lower.", "In its magnetic order, a distortion shifts atoms by up to 0.02 Å, which is averaged out in the structure that is given."]}, "run_times": {"this_property": ["r²SCAN single point with electric field gradients, 2 runs (24 atoms, spin-polarised): 46 s (224 k-points) and 86 s (504 k-points) on 16 vCPUs (AMD EPYC)."]}}